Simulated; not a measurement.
{"material": "amorphous SiO₂/largely crystalline HfO₂ with an oxide layer of 75% Ti and 25% Y", "family": "dipole layers between amorphous silica and largely crystalline hafnia", "design": {"dopant": "Ti", "codopant": "Y", "share": 25}, "added_cations_1e14_per_cm2": {"Ti": 5.44, "Y": 1.81}, "method": "Learned potentials made this structure. NEP89 quenched the two films, and PET-MAD relaxed them, and then, with every mass set to 25 u, melted the middle of the stack at 5000 K, held it at 3200 K for 4.5 ps, cooled it to 1400 K in 9 ps and then to 100 K, and relaxed it. r²SCAN at 500 eV (PAW, Γ point, dipole correction) then relaxed it for up to 12 steps, towards 0.12 eV/Å. Atoms tagged 0 stayed where the potentials put them, and those tagged 2 moved as one body. The undoped stacks' and crystalline oxides' values were calculated beforehand in the DFT code, with the same PAW files. A threshold shift is the vacuum step of a blank, which is the same stack with a layer of HfO₂, less this stack's.", "check_against_measurements": "This method missed its check: for six elements, differences between mean shifts were 0.32 V off, where 0.25 was allowed and predicting no change gives 0.44. That supports a large change's direction, and not its size. The other quantities are unchecked. Measured with Ti alone, in other stacks: about +0.25 V for 1 nm of its oxide (Maeng et al., Applied Physics Letters 96, 082905, 2010). Measured with Y alone, in other stacks: −0.14 V for 0.1 nm of its oxide, and −0.22 V for 0.7 nm (Zheng et al., IEEE Transactions on Electron Devices, 2022).", "limits": "There is no silicon channel, gate metal or fixed charge, and the layer was put at the interface by hand. The potentials have no explicit long-range electrostatics. PET-MAD's energies favour large dipoles more than r²SCAN's do, so it probably exaggerates differences between layers. The slab's free faces can set its gap. The melt's height is fixed by an assumed volume for each oxide, which the added thickness mostly repeats.", "note": "This is one small glass. Its step scatters from glass to glass by 0.6 to 1.2 V, depending on the layer, so only the mean of many is a prediction. A state's shares are as the DFT code divides it among the atoms, and another division would give other shares.", "zero_of_the_shifts": "The blank only adds HfO₂ to HfO₂, which should shift nothing, yet its vacuum step lies 0.26 ± 0.05 V from that of the stack with no layer, for an unknown cause. So the zero of these shifts is unsure by about that much, and those from the blank were mostly more negative than the measured ones. This layer's mean shift is negative from the blank and positive from the stack with no layer, so the calculation doesn't show which way it moves a threshold.", "threshold_shift_of_all_cells_V": {"mean": -0.105, "standard_error": 0.063, "cells": 127, "mean_from_the_stack_with_no_layer": 0.158}, "r2SCAN": {"vacuum_step_hafnia_less_silica_eV": -0.825, "slab_gap_eV": 3.199, "highest_filled_state_shares": {"O": 0.93, "Si": 0.01, "Hf": 0.04, "Y": 0.0, "Ti": 0.01}, "lowest_empty_state_shares": {"O": 0.21, "Si": 0.0, "Hf": 0.03, "Y": 0.0, "Ti": 0.76}, "threshold_shift_V": -0.797, "largest_force_left_eV_per_angstrom": 0.114, "dopants": {"Ti": {"effective_coordination_number": 4.42, "oxygen_bond_angstrom": 1.87, "share_of_its_oxygens_on_Si": 0.04, "share_of_its_oxygens_on_Hf": 0.74}, "Y": {"effective_coordination_number": 5.16, "oxygen_bond_angstrom": 2.227, "share_of_its_oxygens_on_Si": 0.45, "share_of_its_oxygens_on_Hf": 0.64}}, "Si_O_Si_bridges": 43, "oxygens_on_one_Si": 9, "O_O_bonds": 0}, "structure_from_the_learned_potentials": {"cell_angstrom": [10.5, 10.5, 29.0], "elements": "O Si O Si O O O Si Si Si Si O O O O O O O Si O O O O O O O O Si Si O O O Si Si Si Si O O O O O Si O Si Si O O Si O O O Si Si Si O O Si O O O O O O O O O O Si Si O O Si O O O O Hf O Hf O Hf O O O O O O O Hf O O O O Hf O Hf Hf Hf Hf Hf O O O O O O O O Hf Hf O O O O O O O O Hf Hf O O Hf O Hf O O Hf O Hf O Hf O O Hf O Hf O Hf Hf O Hf O O O Y O O O O O Ti Y Ti O Ti O O Ti O O O O O Ti Ti O", "tags": "11100011011101111000110011011101001011001111000111100000000100000100000112211211111112122112122122112222121111211122211212222222211211212212112211111111111111111111111", "positions_angstrom": [[7.556, 1.412, 12.329], [0.15, 9.431, 13.263], [6.5, 2.332, 10.092], [8.991, 2.382, 6.414], [5.299, 9.043, 7.313], [9.316, 6.219, 5.328], [4.597, 9.659, 11.594], [9.012, 1.054, 11.713], [4.609, 7.704, 7.896], [0.605, 3.214, 12.835], [6.464, 2.461, 11.748], [2.324, 9.077, 10.424], [9.418, 9.768, 7.675], [1.593, 2.512, 16.791], [7.23, 5.424, 9.957], [3.63, 4.708, 12.319], [4.125, 5.23, 9.789], [3.86, 3.095, 8.201], [1.38, 1.75, 6.773], [6.755, 5.609, 5.32], [10.126, 2.17, 12.076], [4.615, 7.93, 9.476], [10.026, 8.776, 5.327], [5.055, 3.831, 6.062], [6.955, 3.946, 12.09], [8.772, 1.036, 10.068], [8.08, 2.36, 7.768], [4.24, 5.812, 11.357], [0.672, 5.108, 10.358], [8.359, 6.154, 12.393], [10.437, 7.407, 7.526], [5.059, 2.25, 12.532], [5.292, 5.45, 5.994], [2.692, 6.386, 6.345], [2.928, 1.28, 9.292], [8.342, 5.941, 8.954], [5.739, 6.199, 11.799], [9.744, 5.335, 9.621], [0.071, 2.704, 6.686], [8.96, 0.892, 5.709], [1.755, 4.146, 9.571], [3.85, 8.529, 10.787], [0.564, 4.536, 11.889], [1.05, 8.107, 10.787], [9.948, 10.167, 6.177], [8.339, 5.241, 7.513], [8.464, 3.611, 5.495], [7.542, 1.527, 9.106], [0.668, 8.19, 12.337], [1.326, 6.585, 10.345], [1.425, 10.465, 13.428], [4.161, 2.634, 6.679], [5.199, 0.071, 7.828], [8.218, 5.172, 5.894], [0.951, 0.298, 6.175], [2.693, 2.35, 6.008], [10.4, 7.28, 5.895], [2.547, 5.174, 7.438], [3.906, 0.121, 8.806], [10.344, 8.711, 9.889], [8.208, 7.57, 8.794], [5.4, 6.366, 7.361], [3.919, 6.022, 5.311], [6.625, 0.3, 8.536], [1.715, 1.569, 8.336], [2.884, 1.699, 10.752], [4.995, 1.237, 6.702], [9.597, 8.398, 8.525], [3.162, 4.442, 8.766], [3.12, 7.67, 7.239], [1.366, 6.71, 5.493], [7.155, 5.466, 11.59], [3.008, 6.558, 19.851], [1.797, 9.752, 23.685], [1.798, 6.254, 23.689], [0.269, 3.297, 14.444], [3.598, 4.67, 19.617], [1.796, 2.752, 23.686], [4.707, 7.899, 19.409], [0.341, 6.078, 19.998], [9.622, 4.561, 19.484], [3.093, 8.651, 18.394], [2.657, 2.933, 19.489], [7.469, 6.968, 15.117], [6.437, 1.866, 15.523], [4.202, 4.504, 21.676], [8.018, 3.07, 19.516], [9.452, 4.51, 21.674], [2.948, 8.003, 23.261], [5.016, 9.872, 20.025], [8.725, 8.675, 17.372], [9.456, 8.002, 21.676], [10.178, 0.732, 15.554], [2.945, 1.002, 23.258], [6.723, 1.005, 21.872], [0.84, 4.581, 16.064], [0.362, 9.752, 22.156], [5.613, 6.254, 22.16], [1.461, 7.379, 18.788], [8.568, 8.205, 19.397], [9.449, 1.009, 21.673], [1.477, 4.504, 21.871], [9.488, 9.756, 23.624], [9.486, 2.756, 23.625], [5.461, 5.982, 20.062], [9.49, 6.254, 23.631], [8.103, 10.029, 19.915], [8.114, 5.887, 19.367], [10.384, 9.493, 16.519], [6.552, 4.473, 19.053], [6.727, 4.505, 21.87], [1.203, 7.953, 16.884], [2.262, 0.559, 18.986], [0.08, 2.661, 20.034], [4.198, 1.004, 21.675], [7.049, 6.254, 23.688], [4.239, 9.755, 23.633], [3.685, 1.585, 14.771], [8.923, 1.279, 19.663], [8.194, 1.004, 23.257], [4.746, 1.386, 17.695], [4.239, 6.251, 23.629], [8.198, 8.003, 23.26], [1.482, 8.003, 21.869], [2.945, 4.502, 23.259], [7.046, 2.756, 23.687], [6.729, 8.002, 21.871], [5.609, 2.755, 22.159], [7.048, 9.752, 23.686], [4.08, 1.177, 19.537], [5.199, 4.519, 15.17], [5.61, 9.753, 22.16], [3.273, 7.17, 15.428], [0.088, 8.703, 19.329], [0.36, 2.754, 22.156], [5.317, 2.945, 20.027], [8.196, 4.504, 23.259], [1.474, 1.003, 21.869], [1.396, 1.401, 15.08], [0.362, 6.255, 22.16], [4.705, 4.576, 17.979], [3.892, 3.59, 13.867], [4.204, 8.009, 21.678], [4.236, 2.753, 23.628], [8.104, 4.318, 14.549], [3.416, 0.639, 12.548], [6.619, 8.095, 18.784], [4.776, 7.11, 17.351], [10.293, 5.939, 15.129], [7.229, 4.268, 17.219], [10.284, 4.25, 17.706], [4.954, 0.954, 16.005], [6.613, 8.178, 16.603], [3.815, 5.674, 16.446], [2.08, 10.168, 16.077], [6.827, 3.7, 15.607], [10.164, 0.842, 18.219], [2.102, 2.565, 13.125], [8.687, 6.041, 14.269], [2.257, 5.54, 17.522], [2.706, 4.52, 15.188], [9.509, 10.166, 12.34], [3.482, 7.204, 11.636], [10.086, 8.817, 14.637], [3.093, 8.637, 16.487], [1.256, 1.941, 18.531], [4.922, 9.603, 16.003]]}, "structure_after_r2SCAN": {"cell_angstrom": [10.5, 10.5, 29.0], "elements": "O Si O Si O O O Si Si Si Si O O O O O O O Si O O O O O O O O Si Si O O O Si Si Si Si O O O O O Si O Si Si O O Si O O O Si Si Si O O Si O O O O O O O O O O Si Si O O Si O O O O Hf O Hf O Hf O O O O O O O Hf O O O O Hf O Hf Hf Hf Hf Hf O O O O O O O O Hf Hf O O O O O O O O Hf Hf O O Hf O Hf O O Hf O Hf O Hf O O Hf O Hf O Hf Hf O Hf O O O Y O O O O O Ti Y Ti O Ti O O Ti O O O O O Ti Ti O", "tags": "11100011011101111000110011011101001011001111000111100000000100000100000112211211111112122112122122112222121111211122211212222222211211212212112211111111111111111111111", "positions_angstrom": [[7.507, 1.383, 12.291], [0.086, 9.414, 13.23], [6.465, 2.331, 10.064], [8.991, 2.382, 6.414], [5.299, 9.043, 7.313], [9.316, 6.219, 5.328], [4.601, 9.662, 11.6], [8.966, 1.036, 11.681], [4.609, 7.704, 7.896], [0.528, 3.226, 12.776], [6.421, 2.445, 11.721], [2.328, 9.083, 10.457], [9.418, 9.768, 7.675], [1.457, 2.565, 16.679], [7.214, 5.408, 9.928], [3.556, 4.679, 12.233], [4.131, 5.251, 9.756], [3.86, 3.095, 8.201], [1.38, 1.75, 6.773], [6.755, 5.609, 5.32], [10.067, 2.169, 12.024], [4.605, 7.935, 9.477], [10.026, 8.776, 5.327], [5.055, 3.831, 6.062], [6.944, 3.92, 12.053], [8.751, 1.033, 10.041], [8.08, 2.36, 7.768], [4.214, 5.803, 11.336], [0.672, 5.124, 10.331], [8.322, 6.15, 12.346], [10.437, 7.407, 7.526], [5.012, 2.245, 12.495], [5.292, 5.45, 5.994], [2.692, 6.386, 6.345], [2.929, 1.28, 9.287], [8.342, 5.941, 8.954], [5.712, 6.163, 11.789], [9.75, 5.357, 9.597], [0.071, 2.704, 6.686], [8.96, 0.892, 5.709], [1.754, 4.15, 9.56], [3.857, 8.526, 10.8], [0.51, 4.55, 11.845], [1.049, 8.105, 10.789], [9.948, 10.167, 6.177], [8.339, 5.241, 7.513], [8.464, 3.611, 5.495], [7.526, 1.534, 9.095], [0.627, 8.163, 12.328], [1.345, 6.592, 10.324], [1.36, 10.453, 13.377], [4.161, 2.634, 6.679], [5.199, 0.071, 7.828], [8.218, 5.172, 5.894], [0.951, 0.298, 6.175], [2.693, 2.35, 6.008], [10.4, 7.28, 5.895], [2.547, 5.174, 7.438], [3.906, 0.121, 8.806], [10.36, 8.713, 9.874], [8.208, 7.57, 8.794], [5.4, 6.366, 7.361], [3.919, 6.022, 5.311], [6.625, 0.3, 8.536], [1.715, 1.569, 8.336], [2.883, 1.702, 10.743], [4.995, 1.237, 6.702], [9.597, 8.398, 8.525], [3.162, 4.442, 8.766], [3.12, 7.67, 7.239], [1.366, 6.71, 5.493], [7.128, 5.44, 11.557], [2.798, 6.672, 19.742], [1.551, 9.899, 23.539], [1.552, 6.402, 23.543], [0.167, 3.336, 14.367], [3.396, 4.799, 19.456], [1.549, 2.899, 23.539], [4.5, 8.041, 19.274], [0.103, 6.213, 19.855], [9.411, 4.68, 19.351], [2.869, 8.77, 18.28], [2.438, 3.07, 19.354], [7.324, 6.901, 15.058], [6.358, 1.906, 15.457], [3.956, 4.652, 21.529], [7.795, 3.201, 19.417], [9.206, 4.657, 21.528], [2.702, 8.15, 23.114], [4.798, 10.01, 19.888], [8.496, 8.782, 17.201], [9.209, 8.149, 21.53], [10.045, 0.766, 15.453], [2.698, 1.15, 23.112], [6.477, 1.152, 21.726], [0.726, 4.604, 15.982], [0.116, 9.9, 22.01], [5.367, 6.401, 22.014], [1.274, 7.456, 18.651], [8.346, 8.319, 19.224], [9.202, 1.156, 21.527], [1.231, 4.652, 21.725], [9.242, 9.904, 23.478], [9.24, 2.904, 23.479], [5.248, 6.12, 19.912], [9.244, 6.401, 23.485], [7.905, 10.142, 19.768], [7.908, 6.01, 19.198], [10.237, 9.569, 16.494], [6.351, 4.601, 18.93], [6.481, 4.653, 21.723], [1.062, 7.976, 16.733], [2.042, 0.685, 18.883], [-0.154, 2.783, 19.905], [3.952, 1.151, 21.529], [6.803, 6.401, 23.542], [3.993, 9.902, 23.487], [3.584, 1.611, 14.695], [8.691, 1.403, 19.516], [7.948, 1.152, 23.111], [4.595, 1.461, 17.593], [3.993, 6.399, 23.482], [7.952, 8.15, 23.113], [1.236, 8.151, 21.723], [2.698, 4.649, 23.113], [6.8, 2.903, 23.54], [6.483, 8.15, 21.725], [5.363, 2.902, 22.013], [6.802, 9.9, 23.54], [3.855, 1.309, 19.406], [5.109, 4.553, 15.031], [5.364, 9.9, 22.014], [3.143, 7.207, 15.265], [-0.126, 8.814, 19.059], [0.113, 2.902, 22.01], [5.072, 3.106, 19.879], [7.95, 4.652, 23.113], [1.227, 1.151, 21.722], [1.274, 1.414, 15.004], [0.115, 6.402, 22.013], [4.544, 4.71, 17.818], [3.796, 3.585, 13.804], [3.958, 8.157, 21.532], [3.99, 2.901, 23.482], [8.059, 4.298, 14.479], [3.365, 0.612, 12.531], [6.406, 8.218, 18.621], [4.524, 7.258, 17.224], [10.193, 5.982, 15.082], [7.088, 4.341, 17.117], [10.156, 4.292, 17.616], [4.86, 1.002, 15.918], [6.431, 8.223, 16.428], [3.664, 5.72, 16.307], [1.936, 10.229, 16.026], [6.727, 3.742, 15.509], [9.96, 0.961, 18.096], [2.013, 2.566, 13.067], [8.596, 6.031, 14.226], [2.112, 5.599, 17.416], [2.601, 4.55, 15.1], [9.458, 10.142, 12.287], [3.486, 7.203, 11.647], [9.993, 8.841, 14.603], [2.918, 8.651, 16.371], [1.04, 2.071, 18.416], [4.788, 9.672, 15.851]]}, "run_times": ["melt and quench of 2 cells with the learned potential PET-MAD, 64 runs (167 atoms): 3,027 to 7,310 s each on 4 vCPUs (AMD EPYC, Intel Xeon).", "r²SCAN relaxation, 128 runs (167 atoms): 113 to 884 s each on 16 vCPUs (AMD EPYC, Intel Xeon).", "HSE06 single point, 4 runs (167 atoms): 478 to 940 s each on 16 vCPUs (AMD EPYC, Intel Xeon)."]}